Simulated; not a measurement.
{"formula": "V2Co9Al", "space_group": "P4/mmm", "property": "magnetic moments under pressure", "method": {"name": "r²SCAN, from cells of slightly less and more volume with the shape and atoms relaxed, at 0 K", "program": "dft", "known_error": "In our tests of r²SCAN on three strongly magnetic metals, the net moment's fall with pressure was within 12% of the measured one in two of them, but three times too small in YFe₂, and in 29 crystals whose d ln m/d ln V was 1 or more, another meta-GGA found no magnetic order in half, and typically differed by a factor of two in the rest."}, "notes": ["The remaining notes are on the crystal's structure and ground state.", "r²SCAN puts the magnetic metals Cr, Fe and Co too low in energy beside many of their compounds, so one that has been made can seem unstable, most of all where that element is among its competing phases.", "r²SCAN can give a metal moments that are too large, or that the real one lacks, and can choose the wrong order."], "values": {"log_moment_slope_with_log_volume": 1.73, "hydrostatic_bulk_modulus_GPa": 194}, "structure": {"cell": {"a": 3.557, "c": 10.443}, "sites": [["V", "2g", 0, 0, 0.3313], ["Co", "1c", 0.5, 0.5, 0], ["Co", "2e", 0, 0.5, 0.5], ["Co", "2h", 0.5, 0.5, 0.3338], ["Co", "4i", 0, 0.5, 0.1699], ["Al", "1a", 0, 0, 0]], "relaxed_in": "r²SCAN", "starting_structure": "a calculated one from the Alexandria database"}, "ground_state": {"method": "r²SCAN", "program": "dft", "energy_above_hull_meV_per_atom": 102, "magnetic_order": "ferrimagnetic"}, "notes_on_the_results": {"notes": ["With 2% less and more volume (steps of 0.02 in ln V), and the shape and atoms relaxed, in the same magnetic order, the pressure changes by +4.17 and −3.60 GPa, which is a bulk modulus of 194 GPa. Each 1% of volume changes a by 0.35% and c by 0.30%.", "The integral of the spin density's size, which is 1.30 μB per atom, changes by −3.31% when squeezed and by +3.61% when stretched, so d ln m/d ln V is 1.73. The net moment changes by −0.086 and +0.127 μB per formula unit."]}, "run_times": {"this_property": ["r²SCAN relaxation in a fixed cell, 7 runs (12 atoms, 726 k-points, spin-polarised, 3 steps): 27 to 58 s each on 16 vCPUs, summing to 4.6 min."]}}